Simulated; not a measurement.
{"formula": "GaS", "space_group": "R-3m", "property": "electronic permittivity and Born charges", "method": {"name": "HSE06 perturbation theory, with the ions held, on the structure from r²SCAN+rVV10", "program": "dft", "known_error": "In our tests of HSE06 on 19 crystals without moments, the electronic permittivity was typically 2% from the measured one, and at worst 35% too low."}, "notes": ["The indices and the reflectance, at normal incidence, hold well below the gap and above the vibrations, and the polarisability is by Clausius and Mossotti's relation. A single permittivity is a mean over directions, and the single index and the reflectance follow from the mean electronic permittivity. The principal indices are listed lowest first, and the birefringence is their spread.", "Tensors have x along a and y in the plane of a and b, and a Born tensor is that of the atom at its site's listed position, with a row for each direction of the field.", "The structure's stability wasn't tested in HSE06.", "The remaining notes are on the crystal's structure and ground state.", "A real form can lie above another if it is made at high pressure or temperature. DFT can also misrank two forms, as r²SCAN puts rutile above anatase, and hcp Co above bcc.", "The gap in r²SCAN+rVV10 is typically 20 to 30% too narrow, by our tests."], "structure": {"cell": {"a": 3.588, "c": 23.256}, "sites": [["Ga", "6c", 0, 0, 0.0523], ["S", "6c", 0, 0, 0.2351]], "relaxed_in": "r²SCAN+rVV10", "starting_structure": "a calculated one from the Materials Project"}, "values": {"electronic_permittivity": 5.68, "refractive_index": 2.38, "principal_refractive_indices": [2.175, 2.48, 2.48], "birefringence": 0.305, "reflectance_below_the_gap": 0.167, "electronic_polarisability_Å3_per_formula_unit": 6.29, "electronic_permittivity_tensor": [[6.15, 0, 0], [0, 6.15, 0], [0, 0, 4.73]], "born_charges_e": [{"site": "Ga", "mean": 1.88, "tensor": [[2.32, 0, 0], [0, 2.32, 0], [0, 0, 1.0]]}, {"site": "S", "mean": -1.88, "tensor": [[-2.32, 0, 0], [0, -2.32, 0], [0, 0, -1.0]]}]}, "measured": ["Measured on GaS (hexagonal, P63/mmc): electronic permittivity 5.3 (along c).", "Measured on GaS (hexagonal, P63/mmc): electronic permittivity 6.7 (in the basal plane).", "Measured on GaS (P63/mmc): electronic permittivity 7.2 (in the basal plane, at 295 K, by far-infrared transmission, on a single crystal).", "Measured on GaS (P63/mmc): refractive index 2.715 (at 633 nm)."], "ground_state": {"method": "r²SCAN+rVV10", "program": "dft", "energy_above_hull_meV_per_atom": 6, "magnetic_order": "none"}, "notes_on_the_results": {"notes": ["The remaining notes are on the crystal's structure and ground state.", "The crystal lies 6 meV per atom above another structure of this formula, a measured one (COD 9008966) in space group P6_3/mmc."]}, "run_times": {"this_property": ["HSE06 single point (4 atoms, 64 k-points): 27 s on 16 vCPUs (Intel Xeon).", "HSE06 DFPT permittivity and Born charges with their ground state, 2 runs (4 atoms): 2.1 min (64 k-points) and 15 min (256 k-points, 256-point k-mesh for the field's response in a reduced basis, 48-point k-mesh for the exact exchange in that response) on 16 vCPUs.", "Together these used 4.6 vCPU-hours."]}}